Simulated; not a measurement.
{"formula": "Sr7Hf(BO3)6", "space_group": "R-3", "property": "point defect", "of": {"defect": "N on O's site", "site": ["O", "18f", 0.0399, 0.1561, 0.3844]}, "method": {"name": "HSE06 supercell at one k-point, with the atoms held where r²SCAN left them after a search in PBEsol, and corrected for its size", "program": "VASP 6.6.1, with our DFT code for the band gap and the permittivities, and pydefect 0.10.1 for the correction"}, "notes": ["VASP then ran HSE06 on three of the defect's structures and on the perfect cell, with the atoms held. Those are the states that were stable in r²SCAN or might become so, and the hybrid hasn't tested any other charge. The valence-band top is the perfect cell's highest level, moved by r²SCAN's step from its k-point to the true top, and the gap of 6.1 eV is HSE06's by our DFT code. These values leave out spin–orbit coupling, which hardly changes the ground state's gap.", "Only the nearest neighbours are listed, so longer bonds may be left out.", "The remaining notes are on the crystal's structure and ground state.", "The gap in r²SCAN is typically 20 to 30% too narrow, by our tests."], "caution": "Some of these results are doubtful; see the notes after them.", "structure": {"cell": {"a": 12.497, "c": 9.413}, "sites": [["Sr", "3a", 0, 0, 0], ["Sr", "18f", 0.0406, 0.4628, 0.316], ["Hf", "3b", 0, 0, 0.5], ["B", "18f", 0.0553, 0.1988, 0.2429], ["O", "18f", 0.0067, 0.7428, 0.7992], ["O", "18f", 0.0399, 0.1561, 0.3844], ["O", "18f", 0.0475, 0.8669, 0.1581]], "relaxed_in": "r²SCAN", "starting_structure": "a calculated one from the Materials Cloud three-dimensional crystals database, as copied in the data set Massive Atomic Diversity"}, "values": {"host_band_gap_eV": 6.12, "stable_charges": [1, 0, -1], "transition_levels": [{"charges": "+1/0", "above_valence_band_eV": 0.79, "below_conduction_band_eV": 5.33}, {"charges": "0/-1", "above_valence_band_eV": 2.27, "below_conduction_band_eV": 3.85}]}, "ground_state": {"method": "r²SCAN", "program": "our DFT code", "energy_above_hull_meV_per_atom": 0, "magnetic_order": "none"}, "notes_on_the_results": {"notes": ["Charges from +1 to −1 were calculated, in a supercell of 64 atoms whose images lie 9.6 Å apart. There, at one mean-value k-point, away from Γ, VASP relaxed eleven defect structures with PBEsol, and then, with r²SCAN, the best at each charge that the defect held. A relaxation stops, often at its first step in the second functional, once it is predicted to gain under 4 meV more in the first or 8 meV in the second, and that gain is counted. One that runs out of steps may have up to 50 meV left. The size correction (after Kumagai and Oba) uses a static permittivity of 10.5 to 11.1 by axis. Of three sites it is on the one that is lowest at a charge of −1, by 0.77 and 0.95 eV in PBEsol. Its other charges were started only there, and on another site its levels may differ.", "As the Fermi level rises through the gap, the defect's charge goes from +1 to 0, then −1. (+1/0) lies 0.79 eV above the valence-band top and 5.33 eV below the conduction-band bottom. (0/−1) lies 2.27 eV above the valence-band top and 3.85 eV below the conduction-band bottom.", "Counting from the valence-band top, the study from r²SCAN's energies, in the same gap, has (+1/0) at 0.70 eV; (0/−1) at 2.33 eV.", "At a charge of −1, it has 1 B at 1.43 Å and 1 Hf at 1.99 Å, where O had 1 B at 1.41 Å and 1 Hf at 2.07 Å. At a charge of 0, with one unpaired electron and 72% of the atoms' spin on one N, it has 1 B at 1.44 Å and 1 Hf at 2.13 Å, where O had 1 B at 1.41 Å and 1 Hf at 2.07 Å. At a charge of +1, it has 1 B at 1.40 Å, 1 O at 1.70 Å and 1 Hf at 2.22 Å, where O had 1 B at 1.41 Å and 1 Hf at 2.07 Å, and lies 0.4 Å off the site.", "In the study in r²SCAN, the last hole at a charge of +1 is bound hardly more deeply, if at all, than one that traps itself in the perfect crystal, which gains 1.04 eV with its self-interaction avoided. So it may belong or pass to the host, and that charge may not be stable. HSE06 often makes so wide a gap too narrow, by a few tenths of an eV or, in the widest, by over 2 eV, so levels may lie further from one edge or both than is given, and one just inside the true gap may be missed."], "on_the_method": {"known_error": "Only two deep acceptors' levels were checked, which were 0.06 and 0.13 eV deeper than measured."}}, "run_times": {"this_property": ["Our DFT code, HSE06 single point with band energies (32 atoms, 3×3×3 k-mesh, bands at 1 k-point): 1.9 min on 16 vCPUs (AMD EPYC).", "Our DFT code, r²SCAN single point with band energies (32 atoms, 54 k-points, bands at 4 k-points): 10 s on 16 vCPUs (AMD EPYC).", "Our DFT code, r²SCAN DFPT Γ-point phonons, permittivity and Born charges with their ground state (32 atoms, 3×3×3 k-mesh, further k-points of its own for the field's response): 76 s on 16 vCPUs (AMD EPYC).", "pydefect, finite-size charge corrections, 12 runs: 2 to 3 s each on 4 vCPUs (AMD EPYC), summing to 29 s.", "Its runs, timed or not, include those on the perfect crystal, and the semilocal search for the defect's structures."]}}